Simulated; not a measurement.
{"fragment": "CH3CH2CH2CH2", "formula": "C4H9", "face": "γ-TiAl(110)", "about": "Part of a network of reactions for the thermal atomic layer deposition of TiAl on itself. The slab was cut from the crystal at rev-vdW-DF2's lattice (a = 2.808, c = 4.064 Å), and is 8.4 Å thick, with its lowest 57% of atoms held and Al outermost. Its indices are those of the usual four-atom cell, whose a is √2 times that one. In rev-vdW-DF2 it had the lowest surface energy, by only 1 to 3%, of 8 endings of 5 low-index faces that aren't polar, each in its smallest cell, at chemical potentials midway between those of the film's equilibria with its two neighbouring solids. In rev-vdW-DF2's tests of this slab with Cl, CO and an adatom, a finer k-mesh than the energies' moved an energy of adsorption by up to 0.02 eV (1.3%), a wider cell (where the site was the same) by 0.02 eV (1.4%), and more held layers by 0.09 eV (6.0%), where the percentages are of those energies' mean size. The film is taken to be this form of the crystal, though it may grow in another, or be amorphous. The clean slab has no moment in rev-vdW-DF2, but r²SCAN+rVV10 has a magnetic state that is 5 meV an atom lower, which isn't used.", "method": "Plane-wave PAW DFT. rev-vdW-DF2 made the structures and vibrations, from starts that learned potentials proposed, and r²SCAN+rVV10, optB88-vdW and RPBE are single points on those structures. optB88-vdW is close kin to rev-vdW-DF2, so their agreement shows little, and RPBE has no dispersion, so it binds large fragments too weakly. A star marks what is adsorbed. Each fragment is alone in its cell on a clean face, where a film that grows is crowded and rough. Energies are electronic, with no zero-point energy unless they say so. The slab is Al48Ti36, with its lowest 48 atoms held, in a cell of 1.37 nm² by 27.5 Å, with a dipole correction. Its k-mesh is 2×2 shifted for structures and 3×3 for energies, which are extrapolated from a Gaussian smearing of 0.2 eV. Each energy had a search for lower electronic states. rev-vdW-DF2's also tested for a magnet, and the other methods have spin only where it found one. Free molecules and solids were relaxed in rev-vdW-DF2 too, in cells and meshes of their own, and each method has one cutoff for them and the slab. Atoms count as bonded within 1.22 times the sum of their covalent radii plus 0.1 Å, and hollows of different stacking aren't told apart. Wavenumbers are with the slab held still, so by the reduced mass the stretch of a bond to one of its atoms is too low, by up to about half where that atom is much the lighter.", "search": "The learned potential PET-MAD relaxed 112 starts, which were made by docking it at random sites. It then tried 64 changes to the lowest. Another learned potential relaxed 144 more starts. DFT relaxed 5 of the proposed structures.", "known_errors": ["Against 9 binding energies of H, O and small molecules on Ru, Rh and Ir, derived from measurements, the mean absolute error was 0.33 eV (29% of the mean size) in rev-vdW-DF2, 0.49 (43%) in r²SCAN+rVV10, 0.33 (29%) in optB88-vdW and 0.29 (25%) in RPBE. In rev-vdW-DF2, all of them were too strong. RPBE's error is mostly that of NH₃ and two alkanes, which it binds too weakly or not at all. In rev-vdW-DF2, 7 differences between them of over 0.2 eV (0.61 on average) were 25% off, and 100% had the right sign. So rev-vdW-DF2 missed our pass mark (0.2 eV and 25%, with differences under 50% off and 85% right in sign). Trends between faces are barely tested. No measured case had a halogen, a precursor or a large ligand, or was on Mo or a compound.", "A random 75 early fragments were searched again, about three times as hard and from another seed. In rev-vdW-DF2 that found a state over 0.1 eV lower (3% of a mean formation energy) in 6 of them, by at most 0.8 eV. The larger ones among them had had about 50 to 65 starts on PET-MAD, where later ones have 112."], "first_starts_that_became_something_else_on_PET-MAD": {"CH3CH2CHCH2* + H*": 1}, "formation_energy_eV": {"reaction": "4 CH4(g) → CH3CH2CH2CH2* + 3.5 H2(g)", "rev-vdW-DF2": 2.39, "r²SCAN+rVV10": 2.74, "optB88-vdW": 2.29, "RPBE": 3.4, "range": "1.11 eV, 41% of their mean size (0.45 eV without RPBE)", "signs": "agree"}, "in_rev-vdW-DF2": {"bonded": "C to 1 Al", "bonds_to_the_slab_Å": {"C1–Al(s)": [2.02]}, "own_bonds_Å": {"C1–C4": 1.53, "C4–C7": 1.53, "C7–C10": 1.53}, "bader_charge_e": -0.76, "bader_charges_e": {"C1": -0.63, "C4": 0.05, "C7": 0.05, "C10": 0.02}, "work_function_eV": {"clean": 4.29, "with_it": 4.34}, "largest_move_of_a_slab_atom_Å": 0.36, "poses_and_their_eV_above_it_on_the_structures_mesh": [["C to 1 Al", 0.0], ["C to 1 Al", 0.03]], "structure_Å": "C1 0.00 0.00 2.37; H2 0.58 0.83 2.81; H3 -1.06 0.24 2.53; C4 0.37 -1.32 3.05; H5 -0.07 -2.18 2.49; H6 -0.09 -1.38 4.06; C7 1.88 -1.53 3.17; H8 2.30 -0.74 3.82; H9 2.34 -1.39 2.18; C10 2.25 -2.91 3.72; H11 1.89 -3.71 3.05; H12 1.81 -3.08 4.71; H13 3.34 -3.03 3.81; Al(s) 0.22 0.06 0.36"}, "run_times": ["a search for a fragment's poses with the learned potential PET-MAD (97 atoms): 591 s on 16 vCPUs (AMD EPYC).", "relaxations with a learned potential, and not DFT (97 atoms): 27 s on one shared H100.", "rev-vdW-DF2 relaxation of a slab, 6 runs (84 to 97 atoms): 24 to 273 s each on 16 vCPUs (AMD EPYC, Intel Xeon).", "rev-vdW-DF2 single point on a slab, with a search for lower electronic states, 3 runs (84 to 97 atoms): 22 to 368 s each on 16 vCPUs (AMD EPYC).", "r²SCAN+rVV10 single point on a slab, with a search for lower electronic states, 2 runs (84 to 97 atoms): 122 to 188 s each on 16 vCPUs (AMD EPYC).", "optB88-vdW single point on a slab, with a search for lower electronic states, 2 runs (84 to 97 atoms): 37 to 242 s each on 16 vCPUs (AMD EPYC, Intel Xeon).", "RPBE single point on a slab, with a search for lower electronic states, 2 runs (84 to 97 atoms): 27 to 538 s each on 16 vCPUs (AMD EPYC, Intel Xeon).", "rev-vdW-DF2 force constants of an adsorbate by finite differences in the DFT code, 3 runs (97 atoms): 822 to 5,143 s each on 16 vCPUs (AMD EPYC, Intel Xeon)."]}